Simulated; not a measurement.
{"formula": "KAuCl4", "space_group": "P2_1/c", "property": "effective masses", "method": {"name": "r²SCAN+rVV10 without spin–orbit coupling or phonons, as the bare bands' conductivity masses, averaged over each edge's carriers at 300 K", "program": "The DFT code and BoltzTraP2 26.3.1"}, "notes": ["A carrier's mass is the harmonic mean over directions.", "The distance to the next band is the least at one k-point, among the states within 0.1 eV of the edge.", "Spin–orbit coupling on its heavy atoms can change the masses markedly.", "The remaining notes are on the crystal's structure and ground state.", "In our tests on compounds of Rh, Ir, Pd, Pt or Au with oxygen or a halogen, the gap in r²SCAN+rVV10 was typically 30 to 50% narrower than HSE06's, which may itself be too wide."], "caution": "Some of these results are doubtful; see the notes after them.", "structure": {"cell": {"a": 8.536, "b": 6.308, "c": 12.075, "beta": 96.06}, "sites": [["K", "4e", 0.2085, 0.0503, 0.6816], ["Au", "2a", 0, 0, 0], ["Au", "2b", 0.5, 0, 0], ["Cl", "4e", 0.0995, 0.5492, 0.6831], ["Cl", "4e", 0.1334, 0.7035, 0.9512], ["Cl", "4e", 0.3276, 0.2415, 0.4286], ["Cl", "4e", 0.492, 0.6589, 0.3281]], "relaxed_in": "r²SCAN+rVV10", "starting_structure": "a calculated one from the Materials Project"}, "values": {"electron_mass_mₑ": 1.1, "electron_masses_by_direction_mₑ": {"along b": 0.78, "at 4° from the normal to the ab plane": 1.1, "at 4° from a": 1.6}, "electron_density_of_states_mass_mₑ": 1.1, "effective_density_of_conduction_states_at_300_K_per_cm3": 2.8e+19, "conduction_bottom_at": "Γ", "distance_to_the_next_conduction_band_eV": 0.26, "hole_mass_mₑ": 4.2, "hole_masses_by_direction_mₑ": {"at 2° from c": 2.1, "along b": 5.6, "at 2° from the normal to the bc plane": 21}, "hole_density_of_states_mass_mₑ": 4.7, "effective_density_of_valence_states_at_300_K_per_cm3": 2.5e+20, "valence_top_at": "Γ", "distance_to_the_next_valence_band_eV": 0.0}, "ground_state": {"method": "r²SCAN+rVV10", "program": "dft", "energy_above_hull_meV_per_atom": 0, "magnetic_order": "none"}, "notes_on_the_results": {"notes": ["The remaining notes are on the crystal's structure and ground state.", "The crystal's relaxation began in space group Pc with 24 atoms in the primitive cell, and ended within 0.03 Å of the higher symmetry of space group P2_1/c."], "on_the_method": {"known_error": "We have no test on bands as narrow as its holes', whose masses depend strongly on the functional, and whose real carriers often hop as small polarons."}}, "run_times": {"this_property": ["r²SCAN+rVV10 single point with band energies, 6 runs (24 atoms, 18 k-points): from 11 s (bands at 17 k-points) to 54 s (bands at 320 k-points) on 16 vCPUs (AMD EPYC), summing to 3.4 min.", "BoltzTraP2, band interpolation and Boltzmann transport (24 atoms, 10 bands, 492 irreducible k-points): 16 s on 4 vCPUs (AMD EPYC).", "Together these used 56 vCPU-minutes."]}}